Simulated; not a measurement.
{"formula": "ScNbCo2Bi2", "space_group": "Pmn2_1", "property": "band gap under pressure", "method": {"name": "r²SCAN, from cells of slightly less and more volume with the shape and atoms relaxed, at 0 K", "program": "dft", "known_error": "In our tests of r²SCAN on nine mostly stiff crystals without moments, the gap's dE/d ln V was on average 1.0 eV from the measured one and its dE/dP 7 meV per GPa, though a soft crystal's error per GPa can be many times that."}, "notes": ["The slopes leave out spin–orbit coupling, which can change them.", "The remaining notes are on the crystal's structure and ground state.", "r²SCAN puts the magnetic metals Cr, Fe and Co too low in energy beside many of their compounds, so one that has been made can seem unstable, most of all where that element is among its competing phases."], "caution": "Some of these results are doubtful; see the notes after them.", "structure": {"cell": {"a": 4.323, "b": 8.624, "c": 6.109}, "sites": [["Sc", "2a", 0, 0.1251, 0], ["Nb", "2a", 0, 0.6251, 0.0271], ["Co", "2a", 0, 0.3864, 0.2817], ["Co", "2a", 0, 0.8574, 0.2451], ["Bi", "2a", 0, 0.1213, 0.5], ["Bi", "2a", 0, 0.6283, 0.5297]], "relaxed_in": "r²SCAN", "starting_structure": "a calculated one from the Open Quantum Materials Database"}, "values": {"gap_slope_with_pressure_meV_per_GPa": 3.2, "gap_slope_with_log_volume_eV": -0.4, "least_direct_gap_slope_with_log_volume_eV": -0.56, "hydrostatic_bulk_modulus_GPa": 125}, "ground_state": {"method": "r²SCAN", "program": "dft", "energy_above_hull_meV_per_atom": 57, "band_gap_eV": 0.86, "band_gap_with_spin_orbit_eV": 0.86, "magnetic_order": "none"}, "notes_on_the_results": {"notes": ["With 2% less and more volume (steps of 0.02 in ln V), and the shape and atoms relaxed, the pressure changes by +2.63 and −2.38 GPa, which is a bulk modulus of 125 GPa. Each 1% of volume changes a by 0.33%, b by 0.33% and c by 0.33%.", "The r²SCAN gap changes by +8 meV when squeezed and by −8 meV when stretched, so dE/d ln V is −0.40 eV and dE/dP is 3.2 meV per GPa.", "The least direct gap changes by +11 meV when squeezed and by −11 meV when stretched, so its dE/d ln V is −0.56 eV and its dE/dP is 4.4 meV per GPa.", "A slope of under 1 eV in the volume is within the method's error, so even its sign is unsure.", "The remaining notes are on the crystal's structure and ground state.", "Spin–orbit coupling narrows the gap in r²SCAN little, if at all. In our tests on such compounds of Pb, Bi or Po, that gap was typically 20 to 30% narrower than HSE06's, which may itself be too wide."]}, "run_times": {"this_property": ["r²SCAN relaxation in a fixed cell, 6 runs (12 atoms, 180 k-points): from 20 s (3 steps) to 29 s (4 steps) on 16 vCPUs (AMD EPYC), summing to 2.5 min.", "r²SCAN single point with band energies, 3 runs (12 atoms, bands at 54 k-points): from 34 s (96 k-points) to 37 s (108 k-points) on 4 vCPUs (AMD EPYC), summing to 1.8 min.", "Together these used 47 vCPU-minutes."]}}